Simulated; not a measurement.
{"formula": "V4O5(AsO4)2", "space_group": "P1", "property": "infrared spectrum", "method": {"name": "r²SCAN, from the harmonic vibrations at Γ and the Born charges, with those charges from Berry phases, and with the electronic permittivity in HSE06", "program": "dft", "known_error": "In our tests of r²SCAN on 200 measured infrared and Raman lines of 41 crystals, half of the frequencies were within 1.6% and nine in ten within 7%, soft ones worst, but no intensity was compared with a measurement; none of those tests was on a magnet."}, "notes": ["In our tests HSE06's electronic permittivity was 5% below the measured one in MnO, and 7 to 25% below PBEsol+U's in four oxides.", "By symmetry, the optical modes are 54A, seen in both Raman and infrared spectra.", "Only a few kinds of bond are examined in naming a mode's motion, so it may also stretch others.", "The lines are at their harmonic, transverse frequencies. Stability away from Γ wasn't calculated. Intensities are areas, averaged over directions and for a mole of the formula as it's written. A relative one has the largest as 100. Only the main shares of the kinetic energy are given.", "The remaining notes are on the crystal's structure and ground state.", "r²SCAN can choose the wrong magnetic order, or give one to a crystal that really has none."], "caution": "Some of these results are doubtful; see the notes after them.", "structure": {"cell": {"a": 4.938, "b": 4.955, "c": 8.803, "alpha": 79.54, "beta": 89.58, "gamma": 80.66}, "sites": [["V", "1a", 0, 0, 0], ["V", "1a", 0.1971, 0.1664, 0.3865], ["V", "1a", 0.4942, 0.2846, 0.7416], ["V", "1a", 0.7703, 0.8267, 0.3251], ["As", "1a", 0.5175, 0.4963, 0.0959], ["As", "1a", 0.952, 0.7339, 0.685], ["O", "1a", 0.0302, 0.039, 0.2126], ["O", "1a", 0.1922, 0.619, 0.0416], ["O", "1a", 0.2384, 0.1371, 0.895], ["O", "1a", 0.2866, 0.6481, 0.7305], ["O", "1a", 0.3799, 0.2028, 0.5835], ["O", "1a", 0.4669, 0.8062, 0.4063], ["O", "1a", 0.5186, 0.266, 0.2646], ["O", "1a", 0.6775, 0.7675, 0.1193], ["O", "1a", 0.6867, 0.326, 0.9636], ["O", "1a", 0.7923, 0.9296, 0.8109], ["O", "1a", 0.8051, 0.4628, 0.6663], ["O", "1a", 0.9364, 0.9455, 0.5045], ["O", "1a", 0.9975, 0.4849, 0.3652]], "relaxed_in": "r²SCAN", "starting_structure": "a calculated one from the Materials Project"}, "values": {"infrared_active_lines": 54, "strongest_line_cm-1": 547, "its_intensity_km_per_mol": 1811, "total_intensity_km_per_mol": 18226, "highest_polar_longitudinal_frequency_cm-1": 960, "lines": [{"frequency_cm-1": 109, "symmetry": "A", "relative_intensity": 3, "raman_active": true, "kinetic_energy": "V 65%, O 21%"}, {"frequency_cm-1": 113, "symmetry": "A", "relative_intensity": 2, "raman_active": true, "kinetic_energy": "As 40%, O 38%, V 22%"}, {"frequency_cm-1": 134, "symmetry": "A", "relative_intensity": 0, "raman_active": true, "kinetic_energy": "As 35%, O 34%, V 31%"}, {"frequency_cm-1": 163, "symmetry": "A", "relative_intensity": 1, "raman_active": true, "kinetic_energy": "O 50%, V 35%, As 15%"}, {"frequency_cm-1": 184, "symmetry": "A", "relative_intensity": 0, "raman_active": true, "kinetic_energy": "O 64%, V 26%"}, {"frequency_cm-1": 187, "symmetry": "A", "relative_intensity": 3, "raman_active": true, "kinetic_energy": "O 63%, V 22%, As 15%"}, {"frequency_cm-1": 200, "symmetry": "A", "relative_intensity": 2, "raman_active": true, "kinetic_energy": "O 52%, As 34%"}, {"frequency_cm-1": 201, "symmetry": "A", "relative_intensity": 4, "raman_active": true, "kinetic_energy": "O 60%, V 28%"}, {"frequency_cm-1": 219, "symmetry": "A", "relative_intensity": 2, "raman_active": true, "kinetic_energy": "O 69%, V 21%"}, {"frequency_cm-1": 228, "symmetry": "A", "relative_intensity": 6, "raman_active": true, "kinetic_energy": "O 42%, V 38%, As 21%"}, {"frequency_cm-1": 237, "symmetry": "A", "relative_intensity": 2, "raman_active": true, "kinetic_energy": "O 58%, As 23%, V 19%"}, {"frequency_cm-1": 246, "symmetry": "A", "relative_intensity": 6, "raman_active": true, "kinetic_energy": "O 59%, V 30%"}, {"frequency_cm-1": 253, "symmetry": "A", "relative_intensity": 3, "raman_active": true, "kinetic_energy": "O 74%, V 18%"}, {"frequency_cm-1": 264, "symmetry": "A", "relative_intensity": 10, "raman_active": true, "kinetic_energy": "O 58%, V 36%"}, {"frequency_cm-1": 276, "symmetry": "A", "relative_intensity": 15, "raman_active": true, "kinetic_energy": "O 60%, V 33%"}, {"frequency_cm-1": 285, "symmetry": "A", "relative_intensity": 7, "raman_active": true, "kinetic_energy": "O 69%, V 20%"}, {"frequency_cm-1": 288, "symmetry": "A", "relative_intensity": 2, "raman_active": true, "kinetic_energy": "O 64%, V 31%"}, {"frequency_cm-1": 308, "symmetry": "A", "relative_intensity": 13, "raman_active": true, "kinetic_energy": "O 73%, V 17%"}, {"frequency_cm-1": 311, "symmetry": "A", "relative_intensity": 0, "raman_active": true, "kinetic_energy": "O 64%, V 32%"}, {"frequency_cm-1": 316, "symmetry": "A", "relative_intensity": 13, "raman_active": true, "kinetic_energy": "O 73%, V 16%"}, {"frequency_cm-1": 321, "symmetry": "A", "relative_intensity": 17, "raman_active": true, "kinetic_energy": "O 65%, V 25%"}, {"frequency_cm-1": 332, "symmetry": "A", "relative_intensity": 10, "raman_active": true, "kinetic_energy": "O 69%, V 30%"}, {"frequency_cm-1": 334, "symmetry": "A", "relative_intensity": 5, "raman_active": true, "kinetic_energy": "O 62%, V 30%"}, {"frequency_cm-1": 341, "symmetry": "A", "relative_intensity": 21, "raman_active": true, "kinetic_energy": "O 83%"}, {"frequency_cm-1": 351, "symmetry": "A", "relative_intensity": 15, "raman_active": true, "kinetic_energy": "O 78%, V 18%"}, {"frequency_cm-1": 363, "symmetry": "A", "relative_intensity": 43, "raman_active": true, "kinetic_energy": "O 64%, V 30%"}, {"frequency_cm-1": 380, "symmetry": "A", "relative_intensity": 11, "raman_active": true, "kinetic_energy": "O 68%, V 24%"}, {"frequency_cm-1": 383, "symmetry": "A", "relative_intensity": 7, "raman_active": true, "kinetic_energy": "O 60%, V 38%"}, {"frequency_cm-1": 391, "symmetry": "A", "relative_intensity": 14, "raman_active": true, "kinetic_energy": "O 69%, V 25%"}, {"frequency_cm-1": 397, "symmetry": "A", "relative_intensity": 21, "raman_active": true, "kinetic_energy": "O 71%, V 25%"}, {"frequency_cm-1": 407, "symmetry": "A", "relative_intensity": 16, "raman_active": true, "kinetic_energy": "O 61%, V 34%"}, {"frequency_cm-1": 421, "symmetry": "A", "relative_intensity": 34, "raman_active": true, "kinetic_energy": "O 58%, V 36%"}, {"frequency_cm-1": 435, "symmetry": "A", "relative_intensity": 13, "raman_active": true, "kinetic_energy": "O 76%, V 18%"}, {"frequency_cm-1": 444, "symmetry": "A", "relative_intensity": 8, "raman_active": true, "kinetic_energy": "O 75%, V 17%"}, {"frequency_cm-1": 465, "symmetry": "A", "relative_intensity": 45, "raman_active": true, "kinetic_energy": "O 86%"}, {"frequency_cm-1": 469, "symmetry": "A", "relative_intensity": 11, "raman_active": true, "kinetic_energy": "O 82%"}, {"frequency_cm-1": 508, "symmetry": "A", "relative_intensity": 8, "raman_active": true, "kinetic_energy": "O 84%", "motion": "stretches V–O"}, {"frequency_cm-1": 516, "symmetry": "A", "relative_intensity": 7, "raman_active": true, "kinetic_energy": "O 85%"}, {"frequency_cm-1": 521, "symmetry": "A", "relative_intensity": 31, "raman_active": true, "kinetic_energy": "O 74%, V 19%"}, {"frequency_cm-1": 532, "symmetry": "A", "relative_intensity": 19, "raman_active": true, "kinetic_energy": "O 82%"}, {"frequency_cm-1": 547, "symmetry": "A", "relative_intensity": 100, "raman_active": true, "kinetic_energy": "O 87%"}, {"frequency_cm-1": 573, "symmetry": "A", "relative_intensity": 32, "raman_active": true, "kinetic_energy": "O 85%", "motion": "stretches V–O"}, {"frequency_cm-1": 652, "symmetry": "A", "relative_intensity": 33, "raman_active": true, "kinetic_energy": "O 87%", "motion": "stretches V–O"}, {"frequency_cm-1": 736, "symmetry": "A", "relative_intensity": 74, "raman_active": true, "kinetic_energy": "O 86%", "motion": "stretches As–O"}, {"frequency_cm-1": 755, "symmetry": "A", "relative_intensity": 55, "raman_active": true, "kinetic_energy": "O 87%", "motion": "stretches As–O"}, {"frequency_cm-1": 766, "symmetry": "A", "relative_intensity": 41, "raman_active": true, "kinetic_energy": "O 86%", "motion": "stretches As–O"}, {"frequency_cm-1": 791, "symmetry": "A", "relative_intensity": 21, "raman_active": true, "kinetic_energy": "O 83%", "motion": "stretches As–O"}, {"frequency_cm-1": 811, "symmetry": "A", "relative_intensity": 18, "raman_active": true, "kinetic_energy": "O 87%", "motion": "stretches As–O"}, {"frequency_cm-1": 831, "symmetry": "A", "relative_intensity": 61, "raman_active": true, "kinetic_energy": "O 81%", "motion": "stretches V–O and As–O"}, {"frequency_cm-1": 839, "symmetry": "A", "relative_intensity": 10, "raman_active": true, "kinetic_energy": "O 82%", "motion": "stretches V–O and As–O"}, {"frequency_cm-1": 861, "symmetry": "A", "relative_intensity": 26, "raman_active": true, "kinetic_energy": "O 81%, V 16%", "motion": "stretches V–O"}, {"frequency_cm-1": 867, "symmetry": "A", "relative_intensity": 45, "raman_active": true, "kinetic_energy": "O 91%", "motion": "stretches As–O and V–O"}, {"frequency_cm-1": 872, "symmetry": "A", "relative_intensity": 27, "raman_active": true, "kinetic_energy": "O 84%", "motion": "stretches V–O and As–O"}, {"frequency_cm-1": 896, "symmetry": "A", "relative_intensity": 10, "raman_active": true, "kinetic_energy": "O 86%", "motion": "stretches V–O"}]}, "ground_state": {"method": "r²SCAN", "program": "dft", "energy_above_hull_meV_per_atom": 24, "magnetic_order": "antiferromagnetic", "kind_of_order_is_decided_in_this_method": false}, "notes_on_the_results": {"notes": ["For one entry of the Born tensor of the site O13, r²SCAN gives −1.64 e and HSE06 gives −4.10 e. So large a difference is rare in our runs, and either calculation's Born charges may be far off, as may any figure that rests on them.", "The Born charges, as means over directions and each element's atoms, are 4.15 for V, 4.25 for As and −1.93 for O. A line's dipole needn't follow from the mean Born charges, since their principal values run from 2.66 to 5.87 for V and from −5.67 to −0.56 for O.", "The remaining notes are on the crystal's structure and ground state.", "The magnetic order is undecided, since the lowest states are too close to rank with confidence.", "The gap depends on the order: in r²SCAN and on the same k-points, another state, with a net moment of 4.0 μB per formula unit, has a gap that is 0.09 eV narrower.", "Without a U, the gap in r²SCAN of a compound with moments on an open d shell can be several times too narrow."]}, "run_times": {"this_property": ["r²SCAN finite-difference Γ-point phonons with their ground state (38 atoms, 60 k-points, spin-polarised): 2.0 h on 16 vCPUs (Intel Xeon).", "r²SCAN single point with Berry-phase polarisation, 115 runs (38 atoms, 120 k-points, spin-polarised): 54 s to 6.1 min each on 16 vCPUs, summing to 5.1 h.", "HSE06 single point (38 atoms, 24 k-points, spin-polarised): 68 s on 16 vCPUs (AMD EPYC).", "HSE06 DFPT permittivity and Born charges with their ground state (38 atoms, 24 k-points, further k-points of its own for the field's response, spin-polarised): 22 min on 32 vCPUs (Intel Xeon).", "Together these used 126 vCPU-hours."]}}